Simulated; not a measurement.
{"formula": "AgMnZrS4", "space_group": "Imma", "property": "magnetic ground state among collinear orders", "method": {"name": "r²SCAN", "program": "dft", "known_error": "On insulators without a U in our tests, it told rightly whether a magnet has a net moment or is an antiferromagnet in 124 of 135, missed measured ordered moments by 0.4 μB on average, and gave an order to 9 of 22 that really have none. Its competing phases and elements may have used one too. Put on one zero, their energies agreed within 0.13 meV per atom in nine of ten, but about one magnetic run in fifty ended in another state."}, "notes": ["The moments are spins alone, and a site's is that within a sphere whose radius is about 0.4 of its atom's shortest bond."], "caution": "Some of these results are doubtful; see the notes after them.", "structure": {"cell": {"a": 7.194, "b": 7.398, "c": 11.075}, "sites": [["Ag", "4e", 0, 0.25, 0.6454], ["Mn", "4c", 0.25, 0.25, 0.25], ["Zr", "4a", 0, 0, 0], ["S", "8h", 0, 0.0352, 0.2368], ["S", "8i", 0.2416, 0.25, 0.0063]], "relaxed_in": "r²SCAN", "starting_structure": "a calculated one from the Alexandria database"}, "values": {"magnetic_order": "antiferromagnetic", "kind_of_order_is_decided_in_this_method": true, "net_moment_μB_per_formula_unit": 0.0, "site_moments_μB": {"Mn": [3.73, -3.73]}, "list_of_orders": [{"order": "the ground state's order (spins opposed in all of the Mn–Mn pairs at 3.60 Å, all at 6.68 Å and none at 7.39 Å)", "energy_meV_per_magnetic_atom": -25}, {"order": "spins opposed in all of the Mn–Mn pairs at 3.60 Å, half at 6.68 Å and all at 7.39 Å", "energy_meV_per_magnetic_atom": -9.2}, {"order": "parallel spins", "energy_meV_per_magnetic_atom": 0}, {"order": "spins opposed in half of the Mn–Mn pairs at 3.60 Å, half at 6.68 Å and all at 7.39 Å", "energy_meV_per_magnetic_atom": 3.2}]}, "ground_state": {"method": "r²SCAN", "program": "dft", "energy_above_hull_meV_per_atom": 18}, "notes_on_the_results": {"notes": ["By their coarse meshes of k-points, the list's energies can be several meV off.", "Spins are opposed in all of the Mn–Mn pairs at 3.60 Å. The spins form alternating (101) layers, 3.0 Å apart.", "This is the lowest state found from eight collinear starts. The list's distances and energies, per Mn, are from rougher runs with fewer k-points, on the structure relaxed from parallel spins. With the two compared states relaxed and with the full k-points, this state lies 26 meV per Mn below parallel spins. The list leaves out further states, from +3.7 up.", "Calculated moments can open a gap as narrow as this crystal's in one that is really a metal, as r²SCAN's do in TaSe₂, though a real gap may also be wider."]}}